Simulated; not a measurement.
{"material": "amorphous Y₀.₆P₀.₄O₁.₉ on 4H-SiC", "family": "amorphous insulators on GaN and silicon carbide", "design": {"channel": "4H-SiC", "host": "Y", "guest": "P", "share": 0.4, "nitrogen": 0}, "what": "band alignment of amorphous Y₀.₆P₀.₄O₁.₉ on 4H-SiC(0001)", "method": "The line-up is the mean of 10 stacks in r²SCAN, and the insulator's edges are the median of 6 vibrating cells in dielectric-dependent PBE0. All were quenched with the learned potential PET-MAD. The channel's edges are HSE06's, with spin–orbit coupling. The code is our DFT code, but for the channel's lattice and spin–orbit shift and the permittivity, which are VASP's. The interfaces are abrupt, with no interlayer. A stack has a gap if r²SCAN gives it over 0.3 eV at its one k-point. The others are averaged in, and the barriers are unsound if they are the majority. The optical permittivity is from r²SCAN in VASP.", "check_against_measurements": {"summary": "Barriers for holes were compared with 18 photoemission values from three groups, mostly of simple oxides on GaN. A change of insulator within one group's values was 0.63 eV off, against 1.03 eV for predicting no change, but among the metal oxides alone it was hardly better than predicting no change. Barriers for electrons failed the same check (1.6 eV off, no better than no change), and oxynitrides, the interface's own dipole and the other properties are unchecked.", "properties": {"barrier for holes": {"bar": "missed, with an error in a change of 0.63 eV, where 0.5 was allowed and predicting no change gives 1.03", "least_change_taken_as_resolved": "0.65 eV"}}, "failed": {"barrier for electrons": "an error in a change of 1.63 eV, against a bar of 0.50 and 1.60 for predicting no change"}}, "known_limit": "Against 12 measured cases on GaN and SiC, ten of this method's conduction edges were within about 0.8 eV, as often high as low. MgO's was about 3 eV too low, and that of an oxide of Al and Ti 1.5 eV too high. So a change in the barrier for electrons between insulators was no better than predicting none.", "caveats": ["By our own rule, a cell is partly crystallised if its cations' strongest Bragg peak is over half a perfect crystal's. Glassy ones have 0.15 to 0.4 of it, and some lie between.", "The hybrid's gaps of these glasses can miss those of real films by about 2 eV either way. Silica's is 9.9 eV against a measured 8.9 (Afanas'ev and Stesmans, 2000), and MgO's barriers on GaN are 2.3 eV for holes and 0.1 for electrons, against a measured 1.2 and 2.8 (Supardan and colleagues, 2019)."], "percent_of_stacks_with_a_gap": 70.0, "channel_gap_ev": 3.137, "values": {"electron_barrier_ev": 1.761, "hole_barrier_ev": 2.56, "insulator_gap_ev": 7.459, "density_g_cm3": 3.871, "optical_permittivity": 2.956}, "standard_errors_of_sampling": {"electron_barrier_ev": 0.182, "hole_barrier_ev": 0.179, "insulator_gap_ev": 0.106, "density_g_cm3": 0.032, "optical_permittivity": 0.019}, "partly_crystallised_but_counted_with_the_rest": {"stacks": "0 of 10", "cells_of_the_glass": "0 of 6"}, "definitions": "The barrier for holes is the channel's valence edge less the insulator's, and that for electrons is the insulator's conduction edge less the channel's. By our own rule, the glass's valence edge passes over one filled level for every 20 anions, which in oxides usually puts it 0.2 to 0.7 eV under the highest, and with nitrogen can put it further. Its conduction edge passes over up to as many empty levels that are spread over fewer than ten atoms.", "run_times": ["r²SCAN and HSE06 on the channel's crystal in our DFT code (8 atoms): 8 s on 16 vCPUs (Intel Xeon).", "melt, quench and vibrations of the glass with PET-MAD, 6 runs (104 atoms): 1,890 to 2,633 s each on 4 vCPUs (AMD EPYC).", "r²SCAN relaxation of the glass in our DFT code, 6 runs (104 atoms): 141 to 347 s each on 16 vCPUs (AMD EPYC, Intel Xeon).", "levels of the glass in our DFT code, once with HSE06 and twice with dielectric-dependent PBE0, 6 runs (104 atoms): 183 to 404 s each on 16 vCPUs (AMD EPYC, Intel Xeon).", "melt and quench of the insulator on the channel with PET-MAD, 10 runs (273 atoms): 1,153 to 1,416 s each on 16 vCPUs (AMD EPYC).", "r²SCAN relaxation of the stack in our DFT code, 10 runs (369 atoms): 202 to 461 s each on 16 vCPUs (AMD EPYC, Intel Xeon)."]}